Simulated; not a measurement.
{"formula": "MgCoNi", "space_group": "Amm2", "property": "plasma frequency and Fermi velocity", "method": {"name": "r²SCAN", "program": "The DFT code and BoltzTraP2 26.3.1", "known_error": "In our tests on 28 metals, its plasma frequencies missed the measured ones by 13% in the median and were mostly too high, most of all in the magnets Fe and FeSn, at 1.7 and 2.6 times the measured."}, "notes": ["BoltzTraP2 interpolated the bands from 617 irreducible k-points. The sums over the Fermi surface are at 300 K, without spin–orbit coupling. The plasma frequency is Drude's, unscreened. All electrons are taken to have one mean free path λ, which isn't calculated. Correlations that make electrons heavier are left out.", "These are the figures of the magnetic order that is given, and can change much with that order.", "The remaining notes are on the crystal's structure and ground state.", "r²SCAN puts the magnetic metals Cr, Fe and Co too low in energy beside many of their compounds, so one that has been made can seem unstable, most of all where that element is among its competing phases.", "r²SCAN can give a metal moments that are too large, or that the real one lacks, and can choose the wrong order."], "values": {"plasma_frequency_eV": 4.76, "rms_fermi_velocity_1e5_m_per_s": 4.35, "resistivity_times_mean_free_path_1e-16_ohm_m2": 11.2, "lowest_plasma_frequency_eV": 4.48, "highest_plasma_frequency_eV": 4.94, "resistivity_times_mean_free_path_along_best_axis_1e-16_ohm_m2": 9.79, "resistivity_times_mean_free_path_along_worst_axis_1e-16_ohm_m2": 13.8, "spin_polarisation_of_current_percent": 58}, "structure": {"cell": {"a": 7.687, "b": 4.777, "c": 8.511}, "sites": [["Mg", "4c", 0.1888, 0, 0], ["Mg", "4c", 0.3156, 0, 0.3333], ["Co", "4c", 0.2465, 0, 0.6709], ["Co", "4d", 0, 0.2419, 0.2461], ["Ni", "2a", 0, 0, 0.491], ["Ni", "2b", 0.5, 0, 0.8375], ["Ni", "4e", 0.5, 0.2466, 0.0827]], "relaxed_in": "r²SCAN", "starting_structure": "a calculated one from the Materials Project"}, "ground_state": {"method": "r²SCAN", "program": "dft", "energy_above_hull_meV_per_atom": 27, "magnetic_order": "ferromagnetic"}, "notes_on_the_results": {"notes": ["The plasma frequency is 4.94 eV along b, 4.87 along c and 4.48 along a, with a root mean square of 4.76.", "The resistivity times λ is 9.79 × 10⁻¹⁶ Ω m² along b, 10.8 along c and 13.8 along a, with a harmonic mean of 11.2.", "The mean plasma frequency is 4.24 eV for the majority spin and 2.18 eV for the minority spin, which add in squares. In these sums the two spins have 0.18 and 0.42 states per eV and atom, with root-mean-square velocities of 7.02 and 2.39 × 10⁵ m/s. With one relaxation time, the current's spin polarisation is 58%, in favour of the majority spin."]}, "run_times": {"this_property": ["r²SCAN single point with band energies, 6 runs (12 atoms, 648 k-points, spin-polarised): from 53 s (bands at 93 k-points) to 76 s (bands at 320 k-points) on 16 vCPUs (AMD EPYC), summing to 6.5 min.", "BoltzTraP2, band interpolation and Boltzmann transport, 3 runs (12 atoms, 20 bands): from 22 s (617 irreducible k-points) to 30 s (240 irreducible k-points) on 4 vCPUs (AMD EPYC), summing to 76 s.", "Together these used 1.8 vCPU-hours."]}}